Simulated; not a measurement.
{"formula": "CuCr3(PO4)4", "space_group": "Pm", "property": "phonon spectrum", "method": {"name": "harmonic phonons by finite displacements in r²SCAN+U", "program": "The DFT code for the forces and phonopy 4.13 for the interpolation, with our own scripts for the force constants and sums", "known_error": "In our tests on crystals that r²SCAN makes magnetic metals, the highest optical frequency at Γ, without any longitudinal shift, was typically 4% from the measured one and at worst 19% (12 crystals), but it gave a stable ferromagnet (hcp Co) a large imaginary mode in two programs."}, "notes": ["The force constants are from frozen waves at 8 distinct wavevectors, on a superlattice that is at least 9 Å across.", "The electrons are smeared by 0.15 eV, which weakens any anomaly that comes from the Fermi surface.", "On a superlattice under 10 Å across the displacements may be off by 5% or more, since it has few of the long waves on which they rest.", "The sums over the modes are given whether or not the crystal survives to each temperature, and leave out anharmonicity, thermal expansion, the electrons' part and the spins' part.", "The forces are those of its calculated ferrimagnetic order at 0 K.", "The k-points can move a metal's low modes far: in our tests a denser mesh raised one by half in one metal, and made a large imaginary one real in another.", "An instability that the Fermi surface causes between the calculated wavevectors could be missed, as could a weak one to a uniform strain.", "The Debye temperature is that of a Debye spectrum with the same mean frequency, and can lie far from the usual one, which rests on the sound waves.", "The dispersion's lines are in the reciprocal axes of the conventional cell, and run from Γ up to the wave that doubles the primitive cell. A point with * is interpolated, which is least sure for the lowest branches, and can make a real mode imaginary. On a superlattice under 10 Å across, a low mode with * can be off by half or more, as one was in our test of HfVGe.", "Wavevectors q are in the reciprocal axes of the conventional cell.", "The remaining notes are on the crystal's structure and ground state.", "r²SCAN binds monovalent Cu in oxides too weakly against divalent Cu and the metal, by about 0.1 eV for each Cu atom in our test against measurement. So it makes Cu₂O unstable against CuO and Cu, though the real one is stable.", "r²SCAN+U can choose the wrong magnetic order, or give one to a crystal that really has none."], "caution": "Some of these results are doubtful; see the notes after them.", "structure": {"cell": {"a": 4.689, "b": 5.628, "c": 9.693, "beta": 90.45}, "sites": [["Cu", "1a", -0.0637, 0, 0.0265], ["Cr", "1a", 0.3207, 0, 0.5295], ["Cr", "1b", 0.4288, 0.5, 0.0697], ["Cr", "1b", 0.8196, 0.5, 0.5683], ["P", "1a", 0.4801, 0, 0.2101], ["P", "1a", 0.7611, 0, 0.7131], ["P", "1b", 0.2545, 0.5, 0.3853], ["P", "1b", 0.9943, 0.5, 0.8884], ["O", "1a", 0.0781, 0, 0.6875], ["O", "1a", 0.1598, 0, 0.1898], ["O", "1a", 0.5475, 0, 0.3633], ["O", "1a", 0.6968, 0, 0.8648], ["O", "1b", 0.0512, 0.5, 0.7354], ["O", "1b", 0.1879, 0.5, 0.2328], ["O", "1b", 0.5724, 0.5, 0.4099], ["O", "1b", 0.6777, 0.5, 0.9148], ["O", "2c", 0.1021, 0.2891, 0.4632], ["O", "2c", 0.1549, 0.2906, 0.9636], ["O", "2c", 0.6293, 0.215, 0.1369], ["O", "2c", 0.6055, 0.2106, 0.6344]], "relaxed_in": "r²SCAN+U (U = 1 eV on Cr)", "starting_structure": "a calculated one from the Alexandria database"}, "values": {"has_imaginary_modes": false, "highest_frequency_cm-1": 1157, "optical_frequencies_at_gamma_cm-1": [88, 120, 157, 167, 173, 174, 186, 199, 203, 212, 212, 222, 236, 244, 263, 273, 276, 284, 290, 293, 299, 312, 322, 335, 340, 342, 347, 347, 368, 382, 393, 403, 404, 421, 428, 437, 456, 497, 501, 523, 523, 536, 542, 557, 558, 562, 564, 578, 585, 622, 649, 658, 693, 871, 883, 891, 892, 915, 920, 928, 940, 1050, 1073, 1078, 1086, 1087, 1100, 1128, 1150], "frequencies_at_zone_boundary_cm-1": {"q = (0, 0, 1/2)": [58, 59, 71, 74, 122, 125, 169, 175, 177, 184, 192, 197, 221, 222, 229, 236, 246, 255, 265, 271, 279, 284, 290, 296, 302, 318, 330, 335, 350, 361, 369, 371, 374, 380, 403, 416, 421, 436, 439, 454, 498, 501, 523, 525, 538, 539, 556, 559, 562, 566, 576, 585, 623, 647, 659, 693, 871, 883, 891, 892, 916, 920, 931, 937, 1049, 1073, 1076, 1088, 1088, 1107, 1127, 1146], "q = (0, 1/2, 0)": [104, 111, 116, 117, 143, 145, 156, 159, 184, 184, 203, 204, 224, 227, 248, 250, 259, 261, 274, 274, 279, 279, 298, 299, 316, 326, 333, 339, 342, 351, 352, 362, 384, 390, 393, 405, 409, 429, 447, 448, 504, 508, 523, 524, 538, 539, 552, 559, 561, 568, 577, 581, 630, 646, 673, 673, 864, 881, 893, 901, 918, 924, 927, 936, 1054, 1078, 1078, 1084, 1084, 1100, 1133, 1139], "q = (1/2, 0, 1/2)": [104, 111, 112, 130, 162, 164, 177, 179, 183, 202, 204, 216, 218, 227, 229, 236, 251, 253, 256, 261, 265, 267, 274, 276, 307, 318, 336, 340, 343, 353, 353, 362, 373, 391, 396, 403, 405, 436, 442, 460, 501, 514, 526, 528, 540, 546, 548, 557, 564, 564, 579, 587, 620, 656, 684, 689, 871, 875, 885, 892, 916, 917, 931, 935, 1050, 1078, 1083, 1085, 1105, 1115, 1138, 1157], "q = (1/2, 0, 0)": [110, 126, 129, 130, 167, 171, 177, 181, 186, 196, 200, 210, 217, 226, 228, 231, 242, 246, 251, 254, 261, 267, 275, 280, 310, 319, 325, 336, 342, 354, 361, 361, 369, 379, 403, 412, 434, 436, 442, 460, 501, 508, 525, 528, 538, 548, 551, 557, 558, 564, 575, 589, 621, 655, 683, 689, 870, 876, 884, 892, 915, 917, 931, 936, 1050, 1075, 1086, 1091, 1106, 1112, 1141, 1153], "q = (0, 1/2, 1/2)": [116, 125, 133, 134, 134, 143, 145, 146, 190, 195, 209, 214, 224, 234, 238, 238, 242, 250, 267, 268, 275, 277, 296, 299, 311, 328, 334, 339, 343, 359, 360, 369, 376, 396, 400, 403, 410, 431, 449, 449, 503, 507, 522, 528, 537, 540, 553, 555, 560, 571, 576, 580, 629, 647, 672, 673, 864, 881, 893, 901, 917, 925, 927, 936, 1053, 1078, 1078, 1083, 1086, 1103, 1128, 1140], "q = (1/2, 1/2, 0)": [130, 134, 146, 168, 185, 188, 189, 192, 200, 202, 212, 212, 212, 215, 219, 231, 247, 249, 252, 258, 261, 265, 271, 272, 286, 325, 332, 340, 343, 351, 354, 359, 364, 366, 409, 417, 426, 440, 449, 450, 501, 518, 523, 528, 538, 538, 545, 550, 554, 565, 578, 590, 622, 655, 679, 681, 883, 886, 887, 896, 917, 924, 925, 933, 1053, 1077, 1088, 1098, 1106, 1108, 1141, 1146], "q = (1/2, 1/2, 1/2)": [135, 140, 143, 148, 166, 166, 191, 192, 197, 199, 205, 207, 224, 225, 235, 236, 245, 250, 260, 265, 267, 268, 278, 284, 286, 319, 339, 343, 346, 346, 349, 351, 374, 390, 390, 403, 412, 436, 447, 449, 503, 520, 523, 530, 536, 540, 547, 551, 552, 576, 578, 585, 622, 655, 679, 680, 883, 886, 887, 895, 918, 924, 926, 933, 1053, 1083, 1084, 1087, 1109, 1112, 1141, 1146]}, "dispersion_cm-1": {"(ζ, 0, 0)": {"ζ = 0": [0, 0, 0, 88, 120, 157, 167, 173, 174, 186, 199, 203, 212, 212, 222, 236, 244, 263, 273, 276, 284, 290, 293, 299, 312, 322, 335, 340, 342, 347, 347, 368, 382, 393, 403, 404, 421, 428, 437, 456, 497, 501, 523, 523, 536, 542, 557, 558, 562, 564, 578, 585, 622, 649, 658, 693, 871, 883, 891, 892, 915, 920, 928, 940, 1050, 1073, 1077, 1086, 1087, 1100, 1128, 1150], "ζ = 1/4*": [66, 71, 109, 136, 141, 154, 171, 174, 178, 193, 202, 207, 210, 224, 226, 234, 243, 255, 260, 262, 271, 275, 284, 292, 318, 320, 328, 331, 337, 349, 357, 366, 385, 393, 403, 405, 426, 426, 445, 456, 501, 502, 522, 526, 536, 546, 556, 557, 563, 564, 570, 587, 622, 654, 668, 694, 871, 880, 886, 893, 914, 919, 929, 938, 1050, 1074, 1082, 1088, 1099, 1106, 1134, 1150], "ζ = 1/2": [110, 126, 129, 130, 167, 171, 177, 181, 186, 196, 200, 210, 217, 226, 228, 231, 242, 246, 251, 254, 261, 267, 275, 280, 310, 319, 325, 336, 342, 354, 361, 361, 369, 379, 403, 412, 434, 436, 442, 460, 501, 508, 525, 528, 538, 548, 551, 557, 558, 564, 575, 589, 621, 655, 683, 689, 870, 876, 884, 892, 915, 917, 931, 936, 1050, 1075, 1086, 1091, 1106, 1112, 1141, 1153]}, "(0, ζ, 0)": {"ζ = 0": [0, 0, 0, 88, 120, 157, 167, 173, 174, 186, 199, 203, 212, 212, 222, 236, 244, 263, 273, 276, 284, 290, 293, 299, 312, 322, 335, 340, 342, 347, 347, 368, 382, 393, 403, 404, 421, 428, 437, 456, 497, 501, 523, 523, 536, 542, 557, 558, 562, 564, 578, 585, 622, 649, 658, 693, 871, 883, 891, 892, 915, 920, 928, 940, 1050, 1073, 1077, 1086, 1087, 1100, 1128, 1150], "ζ = 1/4*": [57, 63, 87, 114, 145, 150, 154, 169, 175, 185, 200, 207, 212, 221, 237, 246, 248, 258, 270, 280, 287, 289, 294, 299, 308, 325, 329, 336, 343, 350, 360, 363, 383, 389, 398, 404, 420, 431, 435, 454, 501, 503, 521, 530, 535, 539, 549, 559, 564, 567, 578, 583, 626, 648, 661, 687, 875, 881, 887, 893, 919, 923, 928, 938, 1052, 1076, 1078, 1084, 1086, 1100, 1130, 1146], "ζ = 1/2": [104, 111, 116, 117, 143, 145, 156, 159, 184, 184, 203, 204, 224, 227, 248, 250, 259, 261, 274, 274, 279, 279, 298, 299, 316, 326, 333, 339, 342, 351, 352, 362, 384, 390, 393, 405, 409, 429, 447, 448, 504, 508, 523, 524, 538, 539, 552, 559, 561, 568, 577, 581, 630, 646, 673, 673, 864, 881, 893, 901, 918, 924, 927, 936, 1054, 1078, 1078, 1084, 1084, 1100, 1133, 1139]}, "(0, 0, ζ)": {"ζ = 0": [0, 0, 0, 88, 120, 157, 167, 173, 174, 186, 199, 203, 212, 212, 222, 236, 244, 263, 273, 276, 284, 290, 293, 299, 312, 322, 335, 340, 342, 347, 347, 368, 382, 393, 403, 404, 421, 428, 437, 456, 497, 501, 523, 523, 536, 542, 557, 558, 562, 564, 578, 585, 622, 649, 658, 693, 871, 883, 891, 892, 915, 920, 928, 940, 1050, 1073, 1077, 1086, 1087, 1100, 1128, 1150], "ζ = 1/4*": [33, 37, 54, 89, 103, 160, 164, 176, 176, 181, 194, 198, 215, 219, 228, 231, 249, 257, 272, 273, 284, 286, 292, 294, 307, 321, 334, 335, 349, 349, 358, 371, 376, 389, 403, 410, 421, 432, 438, 455, 497, 501, 523, 524, 536, 541, 557, 558, 562, 565, 577, 585, 623, 648, 659, 693, 871, 883, 891, 892, 916, 920, 929, 939, 1050, 1073, 1076, 1087, 1088, 1103, 1128, 1148], "ζ = 1/2": [58, 59, 71, 74, 122, 125, 169, 175, 177, 184, 192, 197, 221, 222, 229, 236, 246, 255, 265, 271, 279, 284, 290, 296, 302, 318, 330, 335, 350, 361, 369, 371, 374, 380, 403, 416, 421, 436, 439, 454, 498, 501, 523, 525, 538, 539, 556, 559, 562, 566, 576, 585, 623, 647, 659, 693, 871, 883, 891, 892, 916, 920, 931, 937, 1049, 1073, 1076, 1088, 1088, 1107, 1127, 1146]}}, "density_of_states": {"bin_width_cm-1": 100, "percent_of_modes": [2, 13, 20, 14, 8, 16, 6, 0, 6, 6, 6, 5]}, "mean_frequency_cm-1": 502, "mean_frequency_by_element_cm-1": {"Cu": 217, "Cr": 306, "P": 619, "O": 528}, "debye_temperature_of_the_mean_frequency_K": 964, "widest_gap_cm-1": 169, "branch_groups": [{"branches": 40, "range_cm-1": [0, 460], "kinetic_energy_percent": {"O": 61, "Cr": 20, "P": 12}}, {"branches": 12, "range_cm-1": [497, 590], "kinetic_energy_percent": {"O": 79, "P": 15}}, {"branches": 1, "range_cm-1": [620, 630], "kinetic_energy_percent": {"O": 70, "P": 24}}, {"branches": 3, "range_cm-1": [646, 695], "kinetic_energy_percent": {"O": 72, "P": 22}}, {"branches": 4, "range_cm-1": [864, 901], "kinetic_energy_percent": {"O": 64, "P": 35}}, {"branches": 4, "range_cm-1": [914, 940], "kinetic_energy_percent": {"O": 85, "P": 14}}, {"branches": 1, "range_cm-1": [1049, 1054], "kinetic_energy_percent": {"O": 71, "P": 28}}, {"branches": 5, "range_cm-1": [1073, 1115], "kinetic_energy_percent": {"O": 67, "P": 33}}, {"branches": 2, "range_cm-1": [1127, 1157], "kinetic_energy_percent": {"O": 61, "P": 39}}], "zero_point_energy_meV_per_atom": 93.4, "vibrational_free_energy_meV_per_atom": {"50 K": 93, "100 K": 93, "200 K": 87, "298 K": 76, "600 K": 10, "1000 K": -128}, "vibrational_entropy_J_per_K_mol_atoms": {"50 K": 0.4, "100 K": 2.5, "200 K": 8.3, "298 K": 13.8, "600 K": 27.1, "1000 K": 38.7}, "isochoric_heat_capacity_J_per_K_mol_atoms": {"50 K": 1.3, "100 K": 5.2, "200 K": 11.8, "298 K": 16.0, "600 K": 21.6, "1000 K": 23.6}, "isochoric_specific_heat_at_298_K_J_per_g_K": 0.64, "mean_on_site_force_constant_N_per_m": {"Cu": 226, "Cr": 346, "P": 926, "O": 346}, "rms_displacement_along_one_axis_at_298_K_Å": {"Cu": 0.07, "Cr": 0.061, "P": 0.061, "O": 0.078}, "rms_displacement_along_one_axis_at_0_K_Å": {"Cu": 0.039, "Cr": 0.037, "P": 0.039, "O": 0.054}, "rms_displacement_by_axis_at_298_K_Å": {"Cu": {"a": 0.071, "b": 0.071, "c": 0.068}, "Cr": {"a": 0.061, "b": 0.06, "c": 0.061}, "P": {"a": 0.064, "b": 0.062, "c": 0.057}, "O": {"a": 0.077, "b": 0.081, "c": 0.076}}}, "ground_state": {"method": "r²SCAN+U", "program": "dft", "energy_above_hull_meV_per_atom": 41, "magnetic_order": "ferrimagnetic", "kind_of_order_is_decided_in_this_method": false}, "notes_on_the_results": {"notes": ["The zone's boundary is listed only where a wave doubles the cell. The softest mode there has 42% of its kinetic energy on O, 21% on Cr, 20% on P and 17% on Cu, and moves the atoms mostly along a.", "It's calculated as a metal, without LO–TO splitting, so if the real crystal has a gap, the top of each band of modes may be too low.", "The remaining notes are on the crystal's structure and ground state.", "The magnetic order is undecided, since the lowest states are too close to rank with confidence.", "The crystal has moments on Cu, which has no U, and in our tests on such compounds so narrow a gap in r²SCAN+U was typically a seventh of HSE06's."]}, "run_times": {"this_property": ["r²SCAN+U single point, 365 runs (spin-polarised): from 30 s (24 atoms, 192 k-points) to 6.6 min (48 atoms, 96 k-points) on 16 vCPUs, summing to 18 h.", "phonopy, phonon spectrum and thermal properties from given force constants (24 atoms): 3 s on 4 vCPUs (Intel Xeon).", "phonopy, phonon density of states from given force constants (24 atoms): 2 s on 4 vCPUs (Intel Xeon).", "phonopy, phonon dispersion from given force constants (24 atoms): 1 s on 4 vCPUs (Intel Xeon).", "Together these used 286 vCPU-hours."]}}